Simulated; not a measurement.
{"formula": "Li2WBr6", "space_group": "R-3", "property": "orbital make-up of the electronic states", "method": {"name": "r²SCAN+U+rVV10 (U = 3 eV on W), with Löwdin's projections of the states", "program": "our DFT code", "known_error": "In our tests on eleven compounds of Cr to Ni, VASP's U, which acts on other orbitals than our DFT code's, gave the d states 1 to 9 points more of the valence edge, in one made the lowest empty state another band's, and moved the d states' centre up by up to 0.4 eV and the anion's p down by up to 0.6 in the five where those were compared, while another choice of orbitals often changes a share by 10 to 60% of itself."}, "notes": ["Our DFT code projects the states on free atoms' orbitals, made orthogonal by Löwdin's method, and our own script averages over energy, so counts and shares are approximate.", "A shell's centre is the mean energy of the middle 80% of its filled states, over all its element's atoms, and its marks are the means around their 10% and 90% points. Its count includes its share of the bonds, so a formally empty shell has one too.", "Energies are from the valence-band top, and states are counted down to −17 eV. A shell may have gaps between its marks, so its centre is a mean and needn't be a level. Weight in a distant band can pull a mark far out, and the centre too.", "The U lowers the filled states of the shell that it acts on and raises the empty ones, so these figures depend on its size.", "The shares of the highest filled and the lowest empty state are means over any states that are degenerate with them. Those within 0.3 eV can differ, since a flatter band nearby can outweigh that state.", "The rest of the states lies in shells that aren't named, such as most elements' outer s, or in no orbital, as between the atoms. Most metals' empty p shells aren't projected on, so their neighbours' counts and shares take in part of that weight.", "These states are calculated without spin–orbit coupling, which would split Br 4p and W 5d.", "The remaining notes are on the crystal's structure and ground state.", "The magnetic orders were compared without spin–orbit coupling, which is strong on W, and can change which is lowest.", "r²SCAN+U+rVV10 can choose the wrong magnetic order, or give one to a crystal that really has none."], "caution": "The crystal's structure or ground state is in some doubt; see the notes after the results.", "values": {"filled_shells": {"W 5d": {"electrons_per_atom": 4.3, "centre_eV": null, "lower_mark_eV": null, "upper_mark_eV": -0.4}, "Br 4p": {"electrons_per_atom": 5.4, "centre_eV": -2.15, "lower_mark_eV": -3.9, "upper_mark_eV": -0.8}}, "shares_within_0.3_eV_of_the_valence_band_top_percent": {"Br 4p": 65, "W 5d": 34, "the rest": 2}, "shares_within_0.3_eV_of_the_conduction_band_bottom_percent": {"W 5d": 74, "Br 4p": 23, "the rest": 3}, "shares_of_the_highest_filled_state_percent": {"Br 4p": 66, "W 5d": 32, "the rest": 1}, "shares_of_the_lowest_empty_state_percent": {"W 5d": 81, "Br 4p": 16, "the rest": 3}, "other_spins_edge_below_the_valence_band_top_eV": 0.57, "other_spins_edge_above_the_conduction_band_bottom_eV": 1.18, "top_and_bottom_have_opposite_spins": false}, "structure": {"cell": {"a": 6.597, "c": 18.393}, "sites": [["Li", "6c", 0, 0, 0.3323], ["W", "3a", 0, 0, 0], ["Br", "18f", 0.0027, 0.3183, 0.0804]], "relaxed_in": "r²SCAN+U+rVV10 (U = 3 eV on W)", "starting_structure": "a calculated one, made by putting other elements into a structure from the Materials Project or the Crystallography Open Database and relaxing it with the learned potential PET-OMat"}, "ground_state": {"method": "r²SCAN+U+rVV10", "program": "our DFT code", "energy_above_hull_meV_per_atom": 0, "magnetic_order": "ferromagnetic", "kind_of_order_is_decided_in_this_method": false}, "notes_on_the_results": {"notes": ["Part of W 5d lies far down, among the s bands, which pull its lower mark down to −7.0 eV, and can pull its centre too, which comes out at −3.21 eV, so neither is given as a value.", "The remaining notes are on the crystal's structure and ground state.", "The magnetic order is undecided, since the lowest states are too close to rank with confidence.", "The gap depends on the order: in r²SCAN+U+rVV10 and on the same k-points, another state, with opposed spins and no net moment, has a gap that is 0.26 eV wider.", "The electrons with a U may settle in several states, and this is the lowest that a search found in this cell.", "The gap in r²SCAN+U+rVV10 may be too narrow, but a U on Mo or W can also open a gap in a crystal that is really a metal."]}, "run_times": {"this_property": ["Our DFT code, r²SCAN+U+rVV10 single point with density of states (9 atoms, 5×5×5 k-mesh, 10×10×10 k-mesh for the density of states, spin-polarised): 36 s on 16 vCPUs (Intel Xeon)."]}}